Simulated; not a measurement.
{"material": "amorphous Hf₈₀Ti₂₀ oxide", "nominal_atomic_percent": {"Hf": 26.67, "O": 66.67, "Ti": 6.67}, "how_its_cells_were_made": "The learned potential PET-MAD-S 1.6 cooled 6 melts of about 102 atoms (starting temperature 4200 to 4500 K) at 93 to 98 K/ps, with its pressure corrected to DFT's, to 45% of their starting temperature, and then to 300 K in a few ps. VASP, in r²SCAN+rVV10 without spin, then relaxed each glass's atoms and volume at 0 K. Springs kept the hot anions from pairing. So fast a quench leaves more disorder than a real glass has, and the composition may really crystallise or unmix.", "cell": "Number 2 of 6. One cell's values scatter about the glass's.", "atoms_in_the_cell": {"Hf": 27, "O": 68, "Ti": 7}, "structure": {"method": "A learned potential's quench, last relaxed in r²SCAN+rVV10 by our DFT code.", "cubic_cell_side_angstrom": 10.617, "positions_angstrom": {"Hf": [[3.22, 4.89, 1.38], [9.11, 6.38, 4.56], [10.18, 7.87, 9.08], [5.19, 3.66, 4.39], [2.59, 2.37, 9.9], [10.42, 1.19, 4.04], [7.98, 3.16, 6.63], [8.64, 7.46, 1.4], [5.25, 0.89, 9.07], [8.93, 9.59, 6.38], [1.43, 4.49, 4.17], [1.11, 7.37, 1.37], [3.9, 8.6, 1.55], [2.57, 1.84, 2.55], [0.94, 8.84, 4.27], [3.65, 7.56, 9.09], [1.55, 6.53, 6.74], [6.58, 6.36, 6.47], [4.12, 7.11, 4.32], [6.74, 8.37, 9.67], [0.47, 10.48, 0.41], [5.0, 4.7, 8.73], [8.05, 0.78, 1.58], [0.24, 4.6, 9.4], [6.27, 5.43, 1.27], [1.66, 9.75, 7.39], [9.35, 3.66, 2.21]], "O": [[8.16, 7.58, 6.15], [8.4, 7.18, 9.94], [9.79, 3.75, 0.23], [3.87, 0.07, 2.09], [1.68, 2.32, 4.94], [7.09, 2.1, 8.78], [8.72, 2.08, 3.26], [10.49, 8.52, 7.14], [2.71, 5.9, 5.03], [0.27, 6.91, 5.17], [4.47, 6.43, 2.39], [8.53, 9.21, 8.62], [4.02, 10.29, 5.21], [5.82, 7.0, 8.46], [2.07, 4.4, 10.31], [3.7, 9.18, 7.79], [5.51, 5.62, 4.88], [0.63, 2.79, 2.81], [3.48, 0.58, 9.72], [6.83, 0.04, 10.41], [2.91, 7.03, 0.42], [4.43, 2.86, 9.05], [4.78, 8.74, 10.35], [6.87, 4.64, 10.02], [6.43, 4.53, 7.38], [8.18, 5.04, 5.73], [1.53, 5.57, 2.32], [6.59, 7.41, 0.92], [10.02, 4.75, 3.79], [10.28, 7.64, 2.85], [8.56, 0.8, 7.17], [6.64, 0.4, 3.05], [0.13, 6.33, 10.59], [4.22, 1.78, 3.98], [5.19, 8.78, 3.28], [5.67, 4.05, 2.5], [3.96, 3.3, 6.07], [1.75, 7.81, 8.53], [9.14, 9.7, 4.31], [6.23, 9.85, 8.17], [7.97, 9.32, 1.88], [9.95, 0.37, 2.05], [5.15, 7.81, 5.96], [7.68, 7.39, 3.49], [1.08, 2.88, 8.53], [10.16, 8.62, 0.46], [1.52, 1.49, 0.75], [4.66, 5.38, 10.58], [9.27, 0.96, 10.26], [8.28, 5.44, 1.88], [3.45, 5.85, 7.94], [0.29, 10.42, 5.73], [1.98, 9.24, 0.96], [2.17, 8.38, 5.82], [9.85, 2.49, 5.8], [7.71, 2.71, 1.04], [1.45, 0.09, 3.43], [6.68, 2.73, 5.25], [10.6, 6.07, 8.03], [6.8, 9.79, 5.45], [9.11, 3.76, 8.38], [3.55, 2.85, 1.07], [2.18, 1.13, 7.11], [0.59, 10.08, 9.05], [3.12, 3.85, 3.27], [4.91, 0.97, 7.09], [2.49, 8.05, 3.15], [1.09, 4.46, 6.29]], "Ti": [[3.57, 1.59, 5.92], [8.17, 0.41, 8.96], [5.2, 9.65, 6.56], [4.93, 0.06, 3.56], [8.07, 3.32, 9.9], [0.86, 2.68, 6.64], [7.39, 9.19, 3.69]]}}, "density": {"method": "The volume that VASP's r²SCAN+rVV10 gave after the learned potential's quench.", "known_error": "It was 4% from the measured density (root mean square) in 45 oxide glasses and dense films.", "g_per_cm3": 8.66}, "thermal_conductivity": {"method": "Calculated by the harmonic theory of Allen and Feldman, in r²SCAN+rVV10 without spin, by our plane-wave PAW DFT code. That relaxed the cell's atoms again at its volume, to 0.003 eV/Å, and found its force constants by perturbation theory, at 500 eV and Γ. They were interpolated to 4×4×4 wavevectors, with the long-ranged forces of the Born charges. A mode's diffusivity sums its couplings to the others by the heat flux, and we gave that sum's delta function a Gaussian's standard deviation of 1.1 meV, which is four spacings of the lower half of the modes. The modes have Bose–Einstein statistics, and the structure is frozen at every temperature. Anharmonicity, the long free paths of sound waves, any electrons' heat and a film's interfaces are left out.", "known_error": "It usually reads low, and it failed its check on films. For about 55 bulk oxide glasses at room temperature, it gave a median 0.8 of the measured value, and 0.65 to 1.1 for eight in ten. About a quarter of those were measured as diffusivities, which we multiplied by our own heat capacities. For 19 oxide and nitride films the median was 0.8 too, but that range was 0.5 to 1.6, and it predicted the changes between one laboratory's films no better than assuming none. In–Zn and In–Ga–Zn oxides read 0.45 to 0.75, and no oxide of Hf or Zr could be checked. Other temperatures are nearly unchecked, and the cold values can be much lower still, as Si₃N₄'s was at 100 K.", "at_300_k_w_per_m_k": 0.856, "along_x_y_and_z_at_300_k_w_per_m_k": [0.864, 0.815, 0.89], "by_temperature_w_per_m_k": {"100 K": 0.385, "150 K": 0.553, "200 K": 0.685, "250 K": 0.784, "300 K": 0.856, "400 K": 0.948, "500 K": 0.999, "600 K": 1.03}}, "dielectric_response": {"method": "Perturbation theory in r²SCAN+rVV10 by our DFT code, on a shifted 2×2×2 mesh, with the ions' part from the harmonic modes at Γ. One soft mode can dominate that part in a cell.", "known_error": "These weren't themselves checked against measurements. In 356 oxide cells both constants were a median 2% above those of a method in VASP, whose static constant erred by about 25% against measured oxides. That one was 1.6 to 1.8 times too high for five of nine films with much La or Zr, and only 0.4 to 0.6 of the four highest measured constants, those of Nb₂O₅, SrTa₂O₆, LaLuO₃ and a bismuth borate.", "electronic_dielectric_constant": 4.71, "static_dielectric_constant": 23.7, "mean_born_charges_e": {"Hf": 5.11, "O": -2.52, "Ti": 4.74}}, "run_times": ["r²SCAN+rVV10 relaxation, perturbation theory with a field and Allen–Feldman sums in our DFT code (102 atoms): 1,153 s on 16 vCPUs (AMD EPYC)."]}